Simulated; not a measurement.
{"formula": "B13N2", "space_group": "C2/m", "property": "a calculation that gave no result", "of": {"calculation": "the phonons' Boltzmann equation", "settings": {"functional": "r2SCAN", "temperature": 300, "grain": 100}}, "method": {"name": "the phonons' Boltzmann equation, for the crystal as relaxed in r²SCAN", "program": "dft"}, "notes": ["The remaining notes are on the crystal's structure and ground state.", "r²SCAN can give a metal moments that are too large, or that the real one lacks, and can choose the wrong order."], "caution": "The crystal's structure or ground state is in some doubt; see the notes after the results.", "structure": {"cell": {"a": 8.856, "b": 5.451, "c": 9.544, "beta": 112.26}, "sites": [["B", "4i", 0.033, 0, 0.3386], ["B", "4i", 0.1696, 0, 0.6678], ["B", "4i", 0.2585, 0, 0.3019], ["B", "4i", 0.3317, 0, 0.8357], ["B", "4i", 0.4622, 0, 0.1577], ["B", "8j", 0.0363, 0.2607, 0.6], ["B", "8j", 0.0408, 0.2388, 0.0997], ["B", "8j", 0.1683, 0.3338, 0.0017], ["B", "8j", 0.1699, 0.1677, 0.5054], ["N", "4i", 0.0859, 0, 0.1988], ["N", "4i", 0.4229, 0, 0.3025]], "relaxed_in": "r²SCAN", "starting_structure": "a calculated one from the Materials Project"}, "ground_state": {"method": "r²SCAN", "program": "dft", "energy_above_hull_meV_per_atom": 103, "magnetic_order": "antiferromagnetic", "kind_of_order_is_decided_in_this_method": false}, "notes_on_the_results": {"notes": ["The conductivity isn't settled, since in 2 of the first 2 pairs of displaced supercells the electrons settled with other magnetic moments than the crystal's at rest. The supercells have other k-points and another smearing than the ground state, which can change a metal's moments too.", "The remaining notes are on the crystal's structure and ground state.", "The crystal's relaxation began in space group R-3m with 15 atoms in the primitive cell, and didn't keep that symmetry.", "The magnetic order is undecided, since the lowest states are too close to rank with confidence.", "Against the structure on which the magnetic orders were first compared, the lowest one's relaxation strains the crystal by up to 1.4% and shifts atoms by up to 0.47 Å.", "The ground state's Fermi level lies about 1.6 eV above a gap of about 1.3 eV, with 4 electrons between them for every 60 atoms."]}, "run_times": {"this_calculation": ["Drawing of randomly displaced supercells: 7 s on 4 vCPUs (Intel Xeon).", "r²SCAN single point, 4 runs (spin-polarised): from 2.0 min (180 atoms, 18 k-points) to 6.0 min (300 atoms, 12 k-points) on 16 vCPUs (AMD EPYC), summing to 14 min.", "Together these used 3.8 vCPU-hours."]}}